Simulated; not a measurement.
{"formula": "NaLi2AsI6", "space_group": "R3", "property": "band gap", "method": {"name": "HSE06, without phonons or spin–orbit coupling, but for the values that name the coupling", "program": "dft", "known_error": "In our tests on 150 semiconductors to which it gave 1 to 4 eV, HSE06 missed the measured gap by 0.3 eV on average, and was up to about 1 eV too narrow in ionic ones."}, "notes": ["HSE06's band edges were sought on its k-mesh, at points where the ground state's bands lie at or near their edges, and where its own levels pointed to a narrower gap. So a place that symmetry doesn't fix is usually taken from those bands, and is only rough.", "The change that spin–orbit coupling makes to the gap is from HSE06 made self-consistent with it.", "In our tests on 16 gaps under 4 eV, HSE06 with the coupling was 0.2 eV narrower than measured on average, and it can be 1 eV narrower in an ionic crystal.", "Coordinates of k are in the reciprocal axes of the conventional cell."], "structure": {"cell": {"a": 7.408, "c": 20.535}, "sites": [["Na", "3a", 0, 0, 0], ["Li", "3a", 0, 0, 0.1804], ["Li", "3a", 0, 0, 0.6951], ["As", "3a", 0, 0, 0.5111], ["I", "9b", 0.0085, 0.3355, 0.0994], ["I", "9b", 0.0392, 0.6923, 0.2606]], "relaxed_in": "r²SCAN+rVV10", "starting_structure": "a calculated one from the Alexandria database"}, "values": {"band_gap_eV": 3.1, "gap_type": "indirect, but nearly direct", "valence_top_at": "near k = (0.26, −0.19, 0.14)", "conduction_bottom_at": "near k = (0.35, −0.14, 0.24)", "least_direct_gap_eV": 3.11, "least_direct_gap_at": "near k = (0.3, −0.14, 0.16)", "band_gap_with_spin_orbit_eV": 2.78, "gap_type_with_spin_orbit": "direct, or nearly so", "least_direct_gap_with_spin_orbit_eV": 2.78}, "ground_state": {"method": "r²SCAN+rVV10", "program": "dft", "energy_above_hull_meV_per_atom": 40, "band_gap_eV": 2.6, "band_gap_with_spin_orbit_eV": 2.3, "magnetic_order": "none"}, "notes_on_the_results": {"notes": ["At their nearest, the two edges' k-points lie 0.12 Å⁻¹ apart."]}, "run_times": {"this_property": ["HSE06 single point with band energies, 2 runs (10 atoms): 20 s (3×3×3 k-mesh, bands at 6 k-points) and 51 s (16 k-points, bands at 5 k-points) on 16 vCPUs.", "HSE06+SOC single point with band energies (10 atoms, 16 k-points, bands at 5 k-points): 3.3 min on 16 vCPUs (AMD EPYC).", "Together these used 72 vCPU-minutes."]}}